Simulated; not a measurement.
{"formula": "Mn0.5Sc0.5Ni", "space_group": "Pm-3m", "property": "random alloy", "of": {"alloy": "Mn1-xScxNi", "x": 0.5}, "method": {"name": "r²SCAN on a special quasirandom cell of 60 atoms, at 0 K and without the entropy of mixing", "program": "The DFT code, and icet 4.0 for the arrangement", "known_error": "We have no test on such alloys, and in our tests on eight alloys of two metals, the mixing energy missed the measured or fitted one by 17 meV per atom on average, and by 48 in Cu–Au."}, "notes": ["The cell's spins were started in the ferromagnetic order that was found for MnNi. No other start was tried, so a lower state may exist, and a real alloy's spins may be disordered. The mixing energy is taken from each end member's own lowest state, which for ScNi has no moments.", "In our tests on metals, r²SCAN made strong magnets' moments 14% too large on average, and gave moments to many that have no magnetic order, which can also shift a mixing energy.", "The distances are means over each shared site's 8 nearest atoms."], "values": {"mixing_energy_meV_per_atom": 41.2, "interaction_parameter_eV_per_shared_site": 0.33, "formation_energy_eV_per_atom": -0.338, "net_spin_moment_μB_per_atom": 1.2, "mean_sizes_of_spin_moments_in_atomic_spheres_μB": {"Mn": 3.8, "Sc": 0.08, "Ni": 0.59}, "density_g_per_cm3": 6.47, "volume_Å3_per_atom": 13.95, "volume_above_vegards_law_percent": 0.0, "mean_nearest_neighbour_distances_Å": {"Mn–Ni": 2.59, "Sc–Ni": 2.66}}, "structure": {"cell": {"a": 3.034}, "sites": [[{"Mn": 0.5, "Sc": 0.5}, "1a", 0, 0, 0], ["Ni", "1b", 0.5, 0.5, 0.5]], "relaxed_in": "r²SCAN", "starting_structure": "one between the relaxed MnNi and ScNi, both begun in the structure of MnNi, which is a calculated one from the Materials Project"}, "ground_state": {"method": "r²SCAN", "program": "dft", "energy_above_hull_meV_per_atom": 60}, "notes_on_the_results": {"notes": ["Among measured and predicted phases the hull is of Sc2MnNi3 (P6_3/mmc) and MnNi (Pm-3m), and lies 19 meV per atom below the end members in this structure, from which the mixing energy is taken.", "The mixing energy takes the end members on the cell's own k-points, and would be 41.0 meV per atom with them on their usual meshes. In our tests on small cells of metals, the k-points left errors of up to 4 meV per atom in the mixing energy.", "The structure is the supercell's average, in MnNi's symmetry, and the atoms lie up to 0.17 Å from its sites. A learned potential took the relaxation's first steps, and DFT finished it.", "The formation energy is relative to antiferromagnetic δ-Mn (lower in r²SCAN than its usual form), hcp Sc (ferromagnetic in r²SCAN, unlike the real metal; the moments lower that metal by about 40 meV per Sc atom) and ferromagnetic fcc Ni."]}, "run_times": {"this_property": ["r²SCAN single point, 7 runs (spin-polarised): from 2 s (2 atoms, 500 k-points) to 26 s (8 atoms, 864 k-points, light settings) on 4 vCPUs, summing to 78 s.", "r²SCAN relaxation, 7 runs (spin-polarised): from 8 s (4 atoms, 768 k-points, 2 steps) to 39 s (4 atoms, 4,212 k-points, 5 steps) on 4 vCPUs, summing to 2.3 min.", "r²SCAN single point (2 atoms, 3,456 k-points, spin-polarised, light settings): 7 s on 4 vCPUs (Intel Xeon 6975P-C).", "r²SCAN single point with band energies, 3 runs (2 atoms, 8,788 k-points, spin-polarised): from 8 s (bands at 4 k-points) to 33 s (bands at 288 k-points) on 4 vCPUs, summing to 54 s.", "The learned potential PET-OMat, first guess at the structure, which DFT may not use (2 atoms): 8 s on 4 vCPUs (Intel Xeon).", "r²SCAN single point, 11 runs: from 5 s (2 atoms, 2,662 k-points, light settings) to 65 s (2 atoms, 3,600 k-points) on 4 vCPUs (Intel Xeon), summing to 2.5 min.", "r²SCAN single point, 2 runs (spin-polarised): 23 s (2 atoms, 3,600 k-points) and 11 min (60 atoms, 120 k-points) on 16 vCPUs.", "r²SCAN relaxation, 3 runs (2 atoms): from 10 s to 15 s (both of those: 2,916 k-points, spin-polarised, 4 steps) on 4 vCPUs, summing to 37 s.", "r²SCAN relaxation (60 atoms, 60 k-points, spin-polarised, 3 steps): 4.6 min on 16 vCPUs (AMD EPYC).", "r²SCAN single point with band energies (2 atoms, 1,372 k-points, bands at 231 k-points): 6 s on 4 vCPUs (Intel Xeon).", "The learned potential PET-OMat, relaxations of the shaken end members, with the choice of their supercell (60 atoms): 16 s on 4 vCPUs (Intel Xeon).", "icet and the learned potential PET-OMat, search for a special quasirandom structure, and its relaxation to start DFT from (60 atoms): 27 s on 4 vCPUs (Intel Xeon).", "r²SCAN relaxation, unconverged (60 atoms, 60 k-points, spin-polarised, 6 steps): 15 min on 16 vCPUs (AMD EPYC).", "Together these used 8.9 vCPU-hours.", "Its runs, timed or not, include those on its pure end members."]}}